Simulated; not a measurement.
{"material": "amorphous SiO₂/largely crystalline HfO₂ with an oxide layer of 75% Sn and 25% Mg", "family": "dipole layers between amorphous silica and largely crystalline hafnia", "design": {"dopant": "Sn", "codopant": "Mg", "share": 25}, "added_cations_1e14_per_cm2": {"Mg": 1.81, "Sn": 5.44}, "method": "Learned potentials made this structure. NEP89 quenched the two films, and PET-MAD relaxed them, and then, with every mass set to 25 u, melted the middle of the stack at 5000 K, held it at 3200 K for 4.5 ps, cooled it to 1400 K in 9 ps and then to 100 K, and relaxed it. r²SCAN at 500 eV (PAW, Γ point, dipole correction) then relaxed it for up to 12 steps, towards 0.12 eV/Å. Atoms tagged 0 stayed where the potentials put them, and those tagged 2 moved as one body. The undoped stacks' and crystalline oxides' values were calculated beforehand in the DFT code, with the same PAW files. A threshold shift is the vacuum step of a blank, which is the same stack with a layer of HfO₂, less this stack's.", "check_against_measurements": "This method missed its check: for six elements, differences between mean shifts were 0.32 V off, where 0.25 was allowed and predicting no change gives 0.44. That supports a large change's direction, and not its size. The other quantities are unchecked. No measured shift was compared for Sn.", "limits": "There is no silicon channel, gate metal or fixed charge, and the layer was put at the interface by hand. The potentials have no explicit long-range electrostatics. PET-MAD's energies favour large dipoles more than r²SCAN's do, so it probably exaggerates differences between layers. The slab's free faces can set its gap. The melt's height is fixed by an assumed volume for each oxide, which the added thickness mostly repeats.", "note": "This is one small glass. Its step scatters from glass to glass by 0.6 to 1.2 V, depending on the layer, so only the mean of many is a prediction. A state's shares are as the DFT code divides it among the atoms, and another division would give other shares.", "zero_of_the_shifts": "The blank only adds HfO₂ to HfO₂, which should shift nothing, yet its vacuum step lies 0.26 ± 0.05 V from that of the stack with no layer, for an unknown cause. So the zero of these shifts is unsure by about that much, and those from the blank were mostly more negative than the measured ones. This layer's mean shift is negative from the blank and positive from the stack with no layer, so the calculation doesn't show which way it moves a threshold.", "threshold_shift_of_all_cells_V": {"mean": -0.098, "standard_error": 0.077, "cells": 116, "mean_from_the_stack_with_no_layer": 0.179}, "left_out_of_the_mean_because": "the gap was under 0.2 eV", "r2SCAN": {"vacuum_step_hafnia_less_silica_eV": -1.589, "slab_gap_eV": 0.027, "highest_filled_state_shares": {"O": 0.95, "Si": 0.0, "Hf": 0.05, "Mg": 0.0, "Sn": 0.0}, "lowest_empty_state_shares": {"O": 0.96, "Si": 0.0, "Hf": 0.03, "Mg": 0.0, "Sn": 0.01}, "threshold_shift_V": 0.591, "largest_force_left_eV_per_angstrom": 0.365, "dopants": {"Mg": {"effective_coordination_number": 4.85, "oxygen_bond_angstrom": 2.041, "share_of_its_oxygens_on_Si": 0.44, "share_of_its_oxygens_on_Hf": 0.67}, "Sn": {"effective_coordination_number": 4.35, "oxygen_bond_angstrom": 2.023, "share_of_its_oxygens_on_Si": 0.36, "share_of_its_oxygens_on_Hf": 0.68}}, "Si_O_Si_bridges": 42, "oxygens_on_one_Si": 12, "O_O_bonds": 0}, "structure_from_the_learned_potentials": {"cell_angstrom": [10.5, 10.5, 29.0], "elements": "O O Si Si Si Si O Si O O O Si O O O O O O O O Si Si Si Si O O O O O O O Si O O O O O O Si O Si O O O Si Si Si Si O O Si Si Si O O O Si O O O O O O Si Si Si O O O O O O Hf O O O Hf O Hf O O Hf Hf O Hf O O O O Hf O Hf Hf O O O O O O O O O O O O O O O O Hf O O Hf Hf O Hf O O O O Hf Hf Hf O Hf Hf Hf Hf O O O O O O Hf O O O O Hf Hf O O Hf Mg O O Sn O O Sn Sn Sn O Sn O O O Mg O O O O O O Sn", "tags": "0100001111100111010100100100001000100110110110111110111110110001001100001121112222212221222111221122212121111112122221121212122112112221121121211111111111111111111111", "positions_angstrom": [[1.488, 1.186, 7.085], [3.619, 1.496, 10.021], [5.208, 3.607, 6.43], [2.001, 6.512, 8.65], [0.108, 1.765, 7.78], [2.524, 10.424, 6.86], [0.403, 4.036, 13.119], [0.305, 2.985, 11.914], [4.278, 3.324, 11.891], [3.187, 1.023, 12.568], [7.526, 5.457, 14.56], [10.142, 4.735, 8.08], [2.964, 9.984, 8.378], [1.088, 9.684, 10.87], [4.666, 9.64, 10.4], [0.199, 1.322, 12.119], [0.076, 7.246, 5.286], [6.864, 10.028, 13.237], [6.92, 10.474, 6.298], [7.426, 8.746, 10.964], [5.449, 0.636, 6.632], [6.545, 5.991, 6.571], [4.346, 4.963, 11.794], [3.738, 6.014, 6.294], [5.057, 3.62, 8.046], [6.817, 3.903, 10.025], [7.717, 6.801, 5.815], [5.443, 2.107, 5.953], [2.614, 6.814, 5.462], [1.752, 9.341, 5.928], [1.963, 7.314, 10.041], [5.653, 4.68, 9.109], [9.348, 0.839, 7.271], [1.266, 7.563, 7.654], [9.815, 8.059, 9.971], [9.539, 5.99, 7.259], [3.376, 6.123, 7.879], [1.397, 3.869, 17.066], [8.295, 4.29, 10.613], [9.103, 8.836, 6.401], [8.588, 9.145, 9.931], [0.416, 1.489, 9.375], [10.342, 3.314, 7.3], [9.347, 9.313, 12.797], [7.132, 5.883, 13.066], [9.23, 7.217, 6.215], [3.202, 2.232, 11.398], [7.041, 10.082, 14.909], [4.621, 5.275, 10.189], [9.098, 4.722, 9.291], [0.131, 0.496, 10.672], [4.172, 0.146, 9.257], [2.671, 1.034, 14.179], [8.073, 5.328, 11.837], [2.038, 2.402, 14.56], [9.114, 0.097, 10.391], [0.724, 8.051, 10.846], [7.96, 9.428, 8.495], [1.776, 2.999, 11.182], [9.352, 3.181, 11.191], [6.523, 4.466, 6.004], [3.907, 4.44, 5.866], [3.986, 0.092, 6.112], [7.864, 8.871, 12.536], [1.427, 7.761, 6.038], [8.323, 10.082, 7.069], [5.597, 5.49, 12.683], [2.975, 5.654, 12.185], [5.176, 6.732, 6.104], [1.083, 5.178, 8.69], [6.45, 5.825, 8.222], [5.37, 0.556, 8.251], [7.173, 1.189, 19.488], [9.124, 3.825, 16.16], [7.441, 4.175, 21.892], [6.081, 8.824, 15.289], [8.383, 6.516, 19.182], [2.023, 5.463, 20.146], [7.441, 7.956, 23.271], [0.446, 6.709, 21.689], [3.941, 4.181, 21.901], [5.692, 5.291, 22.175], [3.939, 7.959, 23.276], [3.762, 4.277, 18.704], [5.691, 0.047, 22.183], [0.441, 4.18, 21.901], [9.191, 1.41, 23.663], [5.616, 0.084, 20.054], [2.19, 1.415, 23.671], [3.941, 2.711, 23.295], [5.691, 1.412, 23.661], [5.863, 4.205, 18.31], [8.796, 5.749, 16.097], [2.428, 0.439, 20.074], [2.191, 9.107, 23.708], [2.191, 3.859, 23.714], [0.238, 8.277, 16.46], [2.627, 7.608, 14.29], [9.187, 3.855, 23.713], [0.444, 9.434, 21.891], [3.933, 1.462, 21.708], [5.048, 8.057, 18.987], [2.19, 6.664, 23.654], [0.521, 10.043, 18.307], [7.44, 1.457, 21.706], [9.858, 2.351, 18.238], [7.537, 5.193, 17.83], [5.661, 5.538, 19.951], [3.751, 1.343, 18.139], [3.578, 2.4, 19.802], [9.552, 8.108, 19.233], [3.929, 6.71, 21.69], [0.94, 8.0, 18.437], [0.443, 7.957, 23.276], [5.693, 9.103, 23.703], [2.191, 0.053, 22.189], [7.441, 9.43, 21.884], [10.029, 6.06, 17.869], [4.836, 6.154, 17.241], [3.939, 9.434, 21.891], [0.704, 4.584, 18.892], [0.441, 2.71, 23.295], [3.832, 9.761, 18.95], [9.192, 6.66, 23.643], [0.367, 1.117, 19.473], [9.191, 5.291, 22.175], [2.191, 5.297, 22.18], [0.524, 3.603, 15.211], [2.572, 8.193, 19.668], [5.694, 3.857, 23.714], [5.66, 2.776, 19.802], [0.578, 7.244, 12.218], [5.689, 6.663, 23.641], [0.443, 1.462, 21.708], [7.441, 2.708, 23.291], [1.595, 2.867, 19.651], [9.405, 5.057, 20.052], [9.19, 9.1, 23.701], [2.203, 6.283, 17.856], [8.638, 1.811, 16.66], [9.192, 0.047, 22.184], [8.062, 0.27, 17.892], [7.439, 6.704, 21.687], [3.772, 6.43, 19.429], [9.096, 9.217, 17.318], [8.593, 10.008, 15.396], [9.066, 0.543, 20.181], [5.797, 8.059, 17.102], [1.527, 10.334, 14.328], [6.679, 1.117, 15.395], [4.508, 9.324, 12.371], [5.044, 1.421, 16.556], [1.904, 8.824, 15.578], [2.834, 8.992, 17.274], [1.548, 6.078, 13.525], [4.79, 3.475, 16.497], [9.994, 1.775, 15.135], [5.324, 10.066, 17.458], [10.032, 0.165, 13.992], [10.471, 5.734, 14.94], [3.914, 0.575, 15.088], [7.76, 7.622, 17.279], [7.3, 7.486, 13.117], [2.439, 4.871, 14.881], [6.858, 2.419, 17.705], [3.206, 4.848, 16.687]]}, "structure_after_r2SCAN": {"cell_angstrom": [10.5, 10.5, 29.0], "elements": "O O Si Si Si Si O Si O O O Si O O O O O O O O Si Si Si Si O O O O O O O Si O O O O O O Si O Si O O O Si Si Si Si O O Si Si Si O O O Si O O O O O O Si Si Si O O O O O O Hf O O O Hf O Hf O O Hf Hf O Hf O O O O Hf O Hf Hf O O O O O O O O O O O O O O O O Hf O O Hf Hf O Hf O O O O Hf Hf Hf O Hf Hf Hf Hf O O O O O O Hf O O O O Hf Hf O O Hf Mg O O Sn O O Sn Sn Sn O Sn O O O Mg O O O O O O Sn", "tags": "0100001111100111010100100100001000100110110110111110111110110001001100001121112222212221222111221122212121111112122221121212122112112221121121211111111111111111111111", "positions_angstrom": [[1.488, 1.186, 7.085], [3.555, 1.484, 9.98], [5.208, 3.607, 6.43], [2.001, 6.512, 8.65], [0.108, 1.765, 7.78], [2.524, 10.424, 6.86], [0.374, 3.995, 13.033], [0.194, 2.949, 11.831], [4.099, 3.248, 11.877], [2.812, 1.012, 12.468], [7.568, 5.689, 14.493], [10.142, 4.735, 8.08], [2.964, 9.984, 8.378], [1.043, 9.652, 10.877], [4.658, 9.655, 10.419], [0.098, 1.296, 12.092], [0.076, 7.246, 5.286], [6.668, 10.043, 13.107], [6.92, 10.474, 6.298], [7.352, 8.677, 10.862], [5.449, 0.636, 6.632], [6.545, 5.991, 6.571], [4.308, 4.861, 11.788], [3.738, 6.014, 6.294], [5.057, 3.62, 8.046], [6.802, 3.891, 10.01], [7.717, 6.801, 5.815], [5.443, 2.107, 5.953], [2.614, 6.814, 5.462], [1.752, 9.341, 5.928], [1.965, 7.308, 10.046], [5.653, 4.68, 9.109], [9.348, 0.839, 7.271], [1.266, 7.563, 7.654], [9.798, 8.013, 9.956], [9.539, 5.99, 7.259], [3.376, 6.123, 7.879], [1.182, 3.919, 16.983], [8.251, 4.317, 10.6], [9.103, 8.836, 6.401], [8.568, 9.09, 9.914], [0.351, 1.444, 9.375], [10.342, 3.314, 7.3], [9.085, 9.085, 12.907], [7.01, 5.876, 12.998], [9.23, 7.217, 6.215], [3.027, 2.192, 11.323], [6.834, 10.12, 14.773], [4.631, 5.247, 10.216], [9.125, 4.727, 9.32], [0.085, 0.45, 10.651], [4.172, 0.146, 9.257], [2.331, 0.848, 14.045], [8.027, 5.4, 11.797], [1.775, 2.144, 14.744], [9.066, 0.017, 10.476], [0.703, 8.02, 10.824], [7.96, 9.428, 8.495], [1.629, 3.0, 11.048], [9.213, 3.152, 11.208], [6.523, 4.466, 6.004], [3.907, 4.44, 5.866], [3.986, 0.092, 6.112], [7.61, 8.794, 12.458], [1.427, 7.761, 6.038], [8.323, 10.082, 7.069], [5.575, 5.17, 12.754], [3.017, 5.708, 12.164], [5.176, 6.732, 6.104], [1.083, 5.178, 8.69], [6.45, 5.825, 8.222], [5.37, 0.556, 8.251], [6.838, 1.19, 19.293], [9.03, 3.908, 16.182], [7.107, 4.024, 21.627], [6.033, 8.769, 15.148], [7.791, 6.469, 19.192], [1.584, 5.361, 19.787], [7.108, 7.805, 23.006], [0.113, 6.558, 21.425], [3.608, 4.029, 21.637], [5.358, 5.14, 21.91], [3.606, 7.808, 23.012], [3.527, 4.285, 18.537], [5.358, -0.104, 21.919], [0.108, 4.029, 21.636], [8.858, 1.259, 23.399], [5.283, 0.021, 19.769], [1.857, 1.264, 23.406], [3.608, 2.56, 23.03], [5.358, 1.261, 23.397], [5.658, 4.183, 18.034], [8.816, 5.896, 16.04], [2.05, 0.267, 19.82], [1.858, 8.956, 23.443], [1.858, 3.708, 23.45], [-0.309, 8.016, 16.336], [2.468, 7.415, 14.449], [8.854, 3.704, 23.448], [0.111, 9.283, 21.627], [3.6, 1.31, 21.443], [4.671, 7.946, 18.706], [1.856, 6.513, 23.39], [-0.068, 9.789, 18.224], [7.106, 1.306, 21.441], [9.686, 2.309, 18.108], [7.336, 5.235, 17.638], [5.511, 5.548, 19.671], [3.423, 1.255, 17.944], [3.334, 2.354, 19.588], [9.198, 7.881, 19.296], [3.596, 6.559, 21.426], [0.568, 7.751, 18.39], [0.11, 7.806, 23.011], [5.36, 8.952, 23.438], [1.858, -0.098, 21.924], [7.108, 9.279, 21.62], [9.966, 5.995, 17.872], [4.752, 6.0, 16.888], [3.606, 9.283, 21.627], [0.113, 4.199, 18.729], [0.108, 2.559, 23.031], [3.468, 9.652, 18.73], [8.859, 6.509, 23.378], [0.109, 0.978, 19.329], [8.858, 5.14, 21.91], [1.857, 5.146, 21.915], [0.342, 3.558, 15.106], [2.234, 8.06, 19.534], [5.361, 3.706, 23.449], [5.354, 2.746, 19.57], [0.566, 7.245, 12.217], [5.356, 6.512, 23.377], [0.11, 1.311, 21.444], [7.108, 2.557, 23.027], [1.351, 2.742, 19.525], [8.88, 4.907, 19.828], [8.856, 8.949, 23.436], [2.232, 6.515, 17.453], [8.334, 1.824, 16.469], [8.859, -0.104, 21.92], [7.704, 0.283, 17.702], [7.106, 6.552, 21.423], [3.46, 6.357, 19.23], [8.747, 9.213, 17.223], [8.378, 10.189, 15.313], [8.755, 0.456, 19.922], [5.544, 7.935, 16.868], [1.169, 10.154, 14.207], [6.355, 1.117, 15.306], [4.386, 9.088, 12.294], [4.568, 1.278, 16.271], [1.382, 8.598, 15.467], [2.075, 9.159, 17.215], [1.496, 5.954, 13.414], [4.527, 3.322, 16.365], [9.622, 1.899, 14.86], [4.813, 9.878, 17.145], [9.741, 0.196, 13.82], [10.447, 5.699, 14.852], [3.658, 0.319, 14.8], [7.481, 7.645, 17.296], [6.752, 7.479, 12.886], [2.339, 4.629, 14.697], [6.805, 2.55, 17.616], [2.991, 4.823, 16.521]]}, "run_times": ["melt and quench of 2 cells with the learned potential PET-MAD, 64 runs (166 atoms): 2,126 to 6,181 s each on 4 vCPUs (AMD EPYC, Intel Xeon).", "r²SCAN relaxation, 127 runs (166 atoms): 137 to 1,280 s each on 16 vCPUs (AMD EPYC, Intel Xeon).", "HSE06 single point, 4 runs (166 atoms): 487 to 764 s each on 16 vCPUs (AMD EPYC, Intel Xeon)."]}